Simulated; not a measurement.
{"film": "amorphous In–Zn oxide (In:Zn = 1:1)", "defect": "an oxygen vacancy", "method": "Plane-wave PAW DFT in VASP 6.6.1, with the potentials In_d, Ga_d_GW, Zn, O and H, at 450 eV, in a periodic amorphous cell of about 72 metal atoms, made self-consistent at the one k-point (¼, ¼, ¼). Each run begins with a rough one in PBEsol, which in a charged cell gives a BRMIX warning, as it starts from neutral atoms. Every run is a single point at a structure that r²SCAN relaxed in our DFT code, in a cell that a learned potential had quenched. A defect's structure is a minimum from a search about one site. It needn't be the lowest there, nor its charge the stable one. The cell has one defect for about 100 O, and a uniform background cancels any charge. Its O are matched to the perfect film's by the least movement, which also names any vacant site, and a distance from the defect is from the nearest of that site and its H. r²SCAN and LAK are meta-GGAs, and HSE06 is a screened hybrid. A shift is a core electron's binding energy, as XPS sees it, less its element's mean in the perfect cell. An initial-state shift has no hole, and is that of the depth of r²SCAN's 1s level, for the metals too. A shift with the hole comes from the cost in total energy of taking an electron from one atom's O 1s, In 3d, Ga 2p or Zn 2p shell and out of the cell, while the valence electrons relax, without spin, and the atoms and the other core electrons are held. That cost less the 1s level's depth is set against its mean over eight O, or two atoms of that metal, drawn at random from the perfect cell, and the difference is added to the initial-state shift. A defect's cell is aligned with the perfect one on the levels of the half of the atoms that lie furthest from the defect. The atoms described are any hydroxyl's O, the nearest metal to any H on metal and, where electrons are trapped, the nearby metal or pair of metals whose spheres gain most s electrons in r²SCAN. Beside an H, those must also match the metals that hold the electrons in our DFT code. If that leaves no O or no metal, the most changed one is added, which is that within 4 Å whose 1s level the defect moves most, up or down. In, Ga and Zn count as bonded to O within 2.65, 2.35 and 2.5 Å, and to H within 2.45, 2.2 and 2.25, and H to O within 1.3.", "film's_making": "The film is modelled by 7 cubic, periodic and stoichiometric cells of 162 atoms, with no surface and no hydrogen of their own. A learned potential cooled each from a melt, at 10 K/ps from 1,900 to 700 K, at no pressure. 5 more of this film's cells were dropped for beginning to crystallise. r²SCAN relaxed the cells to zero pressure, though a cube keeps a shear stress of about 1 GPa, and aged them: it put a vacancy (neutral, and +2) or a proton at each O, or a hydride beside each metal atom, relaxed, undid that and relaxed again, and kept any form that was over 0.04 eV lower with no O–O or metal–metal bond. A wider search can still find lower ones. A sputtered or ALD film isn't made so, and its structure may differ.", "known_errors": "An initial-state shift can have the wrong sign beside a defect: in our first 450 or so defects, r²SCAN's hole added 0.4 to 1.0 eV at a hydroxyl, and took 0.3 to 1.0 eV from a metal with trapped electrons, 0.2 ± 0.1 from a hydride's metal and 0.1 ± 0.2 from an O beside a vacancy. Beside a charged defect that was alone, with no free carriers, the shifts would be roughly 0.2 eV higher for each positive charge and lower for each negative one, which can be 100% of them, and that isn't added. The few drawn atoms leave the zero of the shifts with a hole unsure by about 0.04 eV, or 8% of a shift of 0.5 eV. In five defects' cells, a cutoff of 600 eV or four k-points moved r²SCAN's shifts by at most 0.01 eV, or 2% of their mean size. Between gases, such shifts were within about 5% of those of PySCF with all electrons, though each metal had only two or three gases. No larger cell was tried, and no second code has repeated a film.", "lab_check": "Against hydroxyls' measured O 1s shifts in eight crystalline hydroxides and oxyhydroxides, r²SCAN's were 14% (0.16 eV) off on average, mostly too small, which passes our bar of 25%. LAK's and HSE06's were 12% off. In amorphous InGaZnO₄, ZnGa₂O₄ and ZnAl₂O₄, seven separations of O 1s from a metal's line, less the same in that metal's own oxide, were 92% (0.23 eV) off in r²SCAN, which misses that bar, though the sources themselves scatter by 0.1 to 0.3 eV. The shifts of metal–metal bonds in GaSe and InSe had the right sign and were 33% too small, but are too few for a test. No shift at a vacancy or a hydride was checked.", "series": "XPS shifts: oxygen vacancies in amorphous In–Zn oxide (In:Zn = 1:1)", "cell": {"name": "cell 2, site 108", "atoms_with_no_defect": "In36 Zn36 O90", "side_Å": 12.77, "film's_density_g/cm³": 6.32}, "charge": "0", "metals_about_the_vacant_site_in_the_perfect_film": "In3", "atoms_within_4_Å_of_the_defect_or_described_below,_by_their_numbers_in_this_cell,_xyz_in_Å": "the vacant site: 0.00 0.00 0.00; In 29: 0.11 0.20 1.75; In 16: -1.59 0.99 -0.37; In 18: 1.56 -1.38 -1.70; O 98: -2.02 -1.10 -1.47; O 118: 1.91 0.77 -1.80; O 153: 2.15 1.11 1.61; O 90: 2.56 -1.43 0.14; Zn 42: 2.28 1.93 -0.22; O 115: -0.72 2.37 -1.80; O 107: -1.63 -2.41 1.35; Zn 53: 0.35 1.26 -3.05; O 94: 0.57 -1.48 3.00; O 73: 0.23 -0.77 -3.29; O 160: 0.40 -3.17 -1.35; Zn 44: 1.97 -2.33 1.70; In 10: -1.72 -3.05 -0.72; O 72: -0.25 1.68 3.17; O 106: 1.21 3.45 0.54; O 151: -2.59 2.62 0.86; O 99: -3.68 0.86 -0.83; Zn 49: -1.75 -0.84 -3.41", "atoms": [{"line": "O 1s of atom 118", "is": "the most changed O within 4 Å", "neighbours_(and_how_many_O_each_metal_has)": "Zn at 1.98 Å (4 O), Zn at 2.00 Å (4 O), Zn at 2.06 Å (4 O), In at 2.17 Å (5 O)", "from_the_defect_Å": 2.73, "in_the_perfect_film": "Zn at 1.96 Å (5 O), Zn at 1.97 Å (4 O), Zn at 2.04 Å (4 O), In at 2.17 Å (6 O)", "moved_from_there_Å": 0.14, "initial-state_shift_in_r²SCAN_eV": 0.22, "of_which_the_change_from_the_perfect_film_eV": 0.25, "shift_with_the_hole_eV": {"r²SCAN": 0.26, "LAK": 0.25, "HSE06": 0.24}}, {"line": "In 3d of atom 29", "is": "a metal with a share of the trapped electrons", "neighbours": "O at 2.08, 2.14 and 2.23 Å; nearest metal In at 2.83 Å", "from_the_defect_Å": 1.76, "in_the_perfect_film": "O at 2.02, 2.05, 2.07 and 2.16 Å; nearest metal Zn at 3.07 Å", "moved_from_there_Å": 0.38, "s_electrons_gained_in_r²SCAN": 0.1, "initial-state_shift_in_r²SCAN_eV": 0.56, "of_which_the_change_from_the_perfect_film_eV": 0.33, "shift_with_the_hole_eV": {"r²SCAN": 0.07, "LAK": 0.06, "HSE06": 0.07}}, {"line": "In 3d of atom 16", "is": "a metal with a share of the trapped electrons", "neighbours": "O at 2.15, 2.17, 2.28 and 2.40 Å; nearest metal In at 2.83 Å", "from_the_defect_Å": 1.9, "in_the_perfect_film": "O at 2.04, 2.11, 2.13, 2.25 and 2.33 Å; nearest metal Zn at 3.27 Å", "moved_from_there_Å": 0.29, "s_electrons_gained_in_r²SCAN": 0.09, "initial-state_shift_in_r²SCAN_eV": 0.69, "of_which_the_change_from_the_perfect_film_eV": 0.22, "shift_with_the_hole_eV": {"r²SCAN": 0.2, "LAK": 0.2, "HSE06": 0.19}}], "other_atoms_within_4_Å": {"columns": "the atom (and its neighbours), its distance from the defect in Å, its initial-state shift in r²SCAN, and the change in that from the perfect film, in eV", "rows": ["In 18 (5 O, was 6 O) 2.69 0.16 0.27", "O 98 (In3Zn) 2.73 -0.07 0.12", "O 153 (In2Zn2) 2.90 0.28 0.00", "O 90 (In2Zn2) 2.94 -0.01 0.14", "Zn 42 (4 O) 3.00 0.28 0.02", "O 115 (In2Zn2) 3.06 0.26 0.02", "O 107 (In2Zn) 3.21 -0.20 0.03", "Zn 53 (4 O) 3.32 0.28 0.04", "O 94 (In2Zn2) 3.39 0.27 -0.07", "O 73 (InZn3) 3.39 0.19 0.12", "O 160 (In4) 3.47 0.74 0.10", "Zn 44 (4 O) 3.50 0.30 -0.13", "In 10 (6 O) 3.58 -0.25 0.01", "O 72 (In2Zn) 3.60 -0.16 -0.23", "O 106 (In2Zn2) 3.70 0.22 -0.08", "O 151 (In3Zn) 3.78 0.22 -0.19", "O 99 (In4) 3.87 0.07 -0.10", "Zn 49 (4 O) 3.93 0.02 0.09"]}, "initial-state_shifts_in_r²SCAN_of_the_cell's_89_O": {"mean_change_from_the_perfect_film_of_the_13_within_4_Å_eV": 0.01, "greatest_eV": {"here": 0.74, "at_the_same_sites_in_the_perfect_film": 0.64}, "number_over_+0.8_eV": {"here": 0, "at_the_same_sites_in_the_perfect_film": 0}}, "mean_seconds_for_one_hole_on_16_vCPUs,_with_the_last_two_starting_from_r²SCAN's_orbitals": {"the start in PBEsol": 296, "r²SCAN": 596, "LAK": 591, "HSE06": 2807}, "run_times": ["r²SCAN ground state, with core levels and field gradients, in VASP, 2 runs (161 to 162 atoms): 760 to 1,083 s each on 16 vCPUs (AMD EPYC).", "single points with a core hole in r²SCAN, then LAK, then HSE06, in VASP, 3 runs (161 atoms): 3,533 to 5,145 s each on 16 vCPUs (AMD EPYC).", "LAK ground state, with core levels and field gradients, in VASP (161 atoms): 868 s on 16 vCPUs (AMD EPYC).", "HSE06 ground state, with core levels and field gradients, in VASP (161 atoms): 2,431 s on 16 vCPUs (Intel Xeon)."]}